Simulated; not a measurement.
{"formula": "LaAu4Zn6", "space_group": "P-6m2", "property": "Mössbauer parameters", "of": {"nucleus": "197Au"}, "method": {"name": "r²SCAN", "program": "dft", "known_error": "Those of linear gold(I) were 11 to 38% too small, and those of square-planar gold(III) up to 1.9 mm/s off, most of all where the measured one is near zero."}, "notes": ["Spin–orbit coupling is left out, which can move the gradients at and beside Au. In our tests it moved some heavy elements' by next to nothing, and Bi's in Bi₂Se₃ by over half.", "The line was fitted to shifts from −1.47 to +2.45 mm/s, so one outside that range may be further off."], "caution": "Some of these results are doubtful; see the notes after them.", "values": {"sites": {"Au1": {"isomer_shift_mm_per_s": null, "quadrupole_splitting_mm_per_s": -1.53, "Vzz_1e21_V_per_m2": -14.5, "asymmetry": 0, "Vzz_axis": "along c"}, "Au2": {"isomer_shift_mm_per_s": null, "quadrupole_splitting_mm_per_s": -0.11}}}, "structure": {"cell": {"a": 7.326, "c": 4.256}, "sites": [["La", "1a", 0, 0, 0], ["Au", "1c", "1/3", "2/3", 0], ["Au", "3k", 0.8021, 0.1979, 0.5], ["Zn", "3j", 0.5391, 0.4609, 0], ["Zn", "3k", 0.208, 0.792, 0.5]], "relaxed_in": "r²SCAN", "starting_structure": "a calculated one from the Alexandria database"}, "ground_state": {"method": "r²SCAN", "program": "dft", "energy_above_hull_meV_per_atom": 10, "magnetic_order": "none"}, "notes_on_the_results": {"notes": ["The parameters are for atoms at rest. Velocities are for the γ ray of 77.3 keV. The splitting has the sign of eQVzz, for the ground level's tabulated quadrupole moment Q of +547 mb (Stone, IAEA, INDC(NDS)-0833, 2021). A site's number counts its element's sites in the structure's order.", "At Au1 the isomer shift comes out as +4.60 mm/s.", "At Au2 the isomer shift comes out as +4.31 mm/s.", "At Au2, a coarser mesh of k-points changes the quadrupole splitting by 0.04 mm/s.", "So its gradient, in 10²¹ V/m², isn't given as a value: Vzz = −1.06 at right angles to c and η = 0.02.", "By Löwdin's projections in the DFT code, Au1's d orbitals hold 9.76 electrons, and dxy + dx²−y² − (dxz + dyz)/2 − dz² is +0.01, with z along the axis of Vzz; Au2's d orbitals hold 9.73 electrons, and dxy + dx²−y² − (dxz + dyz)/2 − dz² is +0.01, with z along the axis of Vzz. These counts move charge from anions to cations, so they compare only between sites with like neighbours, and to about 0.03 electron. A positive imbalance makes Vzz more positive, but uneven p orbitals, which aren't counted, often outweigh it.", "The isomer shift is against a source in Pt, from the density at the nucleus by a straight line that is fitted to the measured shifts of 12 sites. It misses those by nearly a fifth of their range, so the shift isn't given as a value."]}, "run_times": {"this_property": ["r²SCAN single point with electric field gradients (11 atoms, 1,215 k-points): 36 s on 4 vCPUs (Intel Xeon).", "r²SCAN single point with electric field gradients on a coarser k-mesh as a check (11 atoms, 588 k-points): 32 s on 4 vCPUs (Intel Xeon).", "r²SCAN single point (11 atoms, 588 k-points): 52 s on 4 vCPUs (AMD EPYC).", "Together these used 8.0 vCPU-minutes."]}}